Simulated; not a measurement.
{"formula": "ZnIn2SnP4", "space_group": "I-42m", "property": "point defect", "of": {"defect": "P vacancy"}, "method": {"name": "HSE06 supercell at one k-point, with the atoms held where r²SCAN left them after a search in PBEsol, and corrected for its size", "program": "VASP 6.6.1, with our DFT code for the band gap and the permittivities, our DFT code for the step to the valence-band top, and pydefect 0.10.1 for the correction", "known_error": "Seven anion vacancies' levels were 0.5 eV from measured ones on average. Any check of this hybrid's levels against measurement, here or in the notes, used r²SCAN's step from the supercell's highest filled level to the valence-band top. None was repeated with the hybrid's own step, which is used here. That step is calculated in our DFT code, and is taken to be the same in VASP."}, "caution": "Some of these results are doubtful; see the notes after them.", "values": {"host_band_gap_eV": 1.46, "stable_charges": [1, 0, -1], "transition_levels": [{"charges": "+1/0", "above_valence_band_eV": 0.83, "below_conduction_band_eV": 0.63}, {"charges": "0/-1", "above_valence_band_eV": 0.87, "below_conduction_band_eV": 0.59}]}, "structure": {"cell": {"a": 5.775, "c": 11.587}, "sites": [["Zn", "2a", 0, 0, 0], ["In", "4d", 0, 0.5, 0.25], ["Sn", "2b", 0, 0, 0.5], ["P", "8i", 0.2401, 0.2401, 0.1189]], "relaxed_in": "r²SCAN", "starting_structure": "a calculated one, made by putting other elements into a structure from the Materials Project or the Crystallography Open Database and relaxing it with the learned potential PET-OMat"}, "ground_state": {"method": "r²SCAN", "program": "our DFT code", "energy_above_hull_meV_per_atom": 8, "magnetic_order": "none"}, "notes_on_the_results": {"notes": ["Charges from +3 to −3 were calculated, in a supercell of 48 atoms whose images lie 10.8 Å apart. There, at one mean-value k-point, away from Γ, VASP relaxed 20 defect structures with PBEsol, and then, with r²SCAN, the best at each charge that the defect held. A relaxation stops, often at its first step in the second functional, once it is predicted to gain under 4 meV more in the first or 8 meV in the second, and that gain is counted. One that runs out of steps may have up to 50 meV left. The size correction (after Kumagai and Oba) uses a static permittivity of 12.8.", "VASP then ran HSE06 on five of the defect's structures and on the perfect cell, with the atoms held. Those are the states that were stable in r²SCAN or might become so, and the hybrid hasn't tested any other charge. The valence-band top is the perfect cell's highest level, moved by HSE06's own step from its k-point to the true top, and the gap of 1.5 eV is HSE06's by our DFT code. These values leave out spin–orbit coupling, which narrows the ground state's gap by 0.03 eV. The step from the perfect cell's highest filled level to the valence-band top is 0.49 eV, by two HSE06 runs in our DFT code on r²SCAN's structures: the perfect supercell at its one k-point, and the crystal's own cell on a k-mesh. Having only one k-point shifts that level, usually downwards through the exact exchange, and counting the step from it cancels that error.", "As the Fermi level rises through the gap, the defect's charge goes from +1 to 0, then −1. (+1/0) lies 0.83 eV above the valence-band top and 0.63 eV below the conduction-band bottom. (0/−1) lies 0.87 eV above the valence-band top and 0.59 eV below the conduction-band bottom.", "Counting from the valence-band top, the study from r²SCAN's energies, in the same gap, has (+1/0) at 0.75 eV; (0/−1) at 0.86 eV.", "At a charge of +1, its nearest Zn (at first 2.40 Å away) moves about 0.5 Å outwards, its nearest Sn (at first 2.53 Å away) moves about 0.4 Å inwards, and its 2 nearest In (at first 2.55 Å away) move by up to 0.3 Å outwards. At a charge of 0, with one unpaired electron and 34% of the atoms' spin on one Sn, its nearest Zn (at first 2.40 Å away) moves about 0.55 Å outwards, its nearest Sn (at first 2.53 Å away) moves about 0.15 Å inwards, and its 2 nearest In (at first 2.55 Å away) move about 0.3 Å inwards. At a charge of −1, its nearest Zn (at first 2.40 Å away) moves about 0.5 Å outwards, its nearest Sn (at first 2.53 Å away) moves about 0.25 Å inwards, and its 2 nearest In (at first 2.55 Å away) move about 0.35 Å inwards.", "The charge 0 is stable by only 0.02 eV, which is within this method's error, so it may not be stable at all.", "The remaining notes are on the crystal's structure and ground state.", "At its size, the gap in r²SCAN is typically 20 to 40% too narrow, by our tests, and can be under half the real one."]}, "run_times": {"this_property": ["Our DFT code, r²SCAN single point (8 atoms, 75 k-points): 7 s on 4 vCPUs (AMD EPYC).", "Our DFT code, HSE06 single point with band energies (8 atoms, 75 k-points, bands at 3 k-points): 55 s on 16 vCPUs (AMD EPYC).", "Our DFT code, r²SCAN single point with band energies (8 atoms, 5×5×5 k-mesh, bands at 4 k-points): 8 s on 4 vCPUs (AMD EPYC).", "Our DFT code, r²SCAN DFPT Γ-point phonons, permittivity and Born charges with their ground state (8 atoms, 147 k-points, 8×8×8 k-mesh for the density and further k-points of its own for the field's response): 92 s on 16 vCPUs (AMD EPYC).", "pydefect, finite-size charge corrections, 27 runs: 1 to 3 s each on 4 vCPUs, summing to 55 s.", "Our DFT code, HSE06 single point of the perfect supercell for the step to the valence-band top (48 atoms, 1 k-point): 40 s on 16 vCPUs (Intel Xeon).", "Our DFT code, HSE06 single point with band edges for the step to the valence-band top (8 atoms, 125 k-points): 26 s on 16 vCPUs (Intel Xeon).", "Its runs, timed or not, include those on the perfect crystal, and the semilocal search for the defect's structures."]}}